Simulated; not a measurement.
{"formula": "CdP4", "space_group": "P2_1/c", "property": "the gap in a hybrid whose exact exchange follows the crystal's screening at every distance", "method": {"name": "a range-separated dielectric-dependent hybrid, starting from the crystal as relaxed in r²SCAN", "program": "dft", "run_in": "DD-RSH-CAM with spin–orbit coupling", "in_general": "DD-RSH-CAM (Chen et al., 2018, Phys. Rev. Materials 2, 073803) has full exact exchange at short range, and at long range a share 1/ε∞, by r²SCAN. Elements beyond Ni bring spin–orbit coupling, except beside some lanthanides. Zero-point motion is omitted. On 37 semiconductors without O or Cu, at measured cells, its mean error was 0.16 eV, and plain HSE06's 0.22. Many oxides' gaps are 0.5 to 1 eV too wide. The DFT code gives the permittivity, the screening and the levels. Our own scripts fit the range, and find the band edges, taking levels between the k-mesh's points from a like hybrid of shorter range."}, "notes": ["The DFT code calculated the crystal as relaxed in r²SCAN, with no atom moved, and made its orbitals self-consistent in the dielectric-dependent hybrid DD-RSH-CAM. Here its share of exact exchange falls from 100% at short range to 8.9% at long range, and the rest is PBE's. The share is half way down when two electrons are 0.38 Å apart."], "values": {"band_gap_by_DD-RSH-CAM_in_eV": 0.99, "excess_of_the_least_direct_gap_over_the_band_gap_by_DD-RSH-CAM_in_eV": 0.18, "electronic_permittivity_by_r²SCAN": 11.28, "inverse_range_of_the_screening_in_Å⁻¹": 1.26}, "structure": {"cell": {"a": 5.29, "b": 5.176, "c": 7.662, "beta": 99.48}, "sites": [["Cd", "2a", 0, 0, 0], ["P", "4e", 0.2622, 0.2104, 0.7517], ["P", "4e", 0.3995, 0.602, 0.1002]], "relaxed_in": "r²SCAN", "starting_structure": "a measured one from the Crystallography Open Database"}, "notes_on_the_results": {"notes": ["The share at long range is the inverse of the electronic permittivity, which by perturbation theory in r²SCAN is 11.3, the mean of the principal values 10.1, 11.8 and 12.0.", "The inverse range, μ = 1.26 Å⁻¹, is fitted to the screening, as calculated at 866 wavevectors in the random-phase approximation on r²SCAN's bands.", "Band gap in DD-RSH-CAM, with spin–orbit coupling: 0.99 eV, indirect, from Γ to a point near k = (0.11, 0, −0.21). At their nearest, the two edges' k-points lie 0.20 Å⁻¹ apart. The least direct gap is 1.17 eV, at a point near k = (0.05, 0, −0.02). Without the coupling the band gap is the same. The change that the coupling makes was found on a coarser k-mesh. Here k is in the reciprocal axes of the conventional cell."]}, "run_times": {"this_calculation": ["r²SCAN DFPT permittivity and Born charges with their ground state (10 atoms, 108 k-points, 576-point k-mesh for the field's response in a reduced basis, 1,344-point k-mesh for the sum of the electric susceptibility): 2.6 min on 16 vCPUs (Intel Xeon).", "RPA@r²SCAN dielectric matrix at one q-point with its ground state (10 atoms, 4 k-points, 863 empty bands, 150 eV screening cutoff): 11 s on 16 vCPUs (AMD EPYC).", "DD-RSH-CAM single point, 2 runs (10 atoms): 21 s (32 k-points) and 43 s (72 k-points) on 16 vCPUs (AMD EPYC).", "DD-RSH-CAM's screened stand-in single point with band energies, 2 runs (10 atoms): 36 s (32 k-points, bands at 5 k-points) and 2.5 min (72 k-points, bands at 6 k-points) on 16 vCPUs.", "r²SCAN+SOC single point with band energies (10 atoms, 60 k-points, with a search for the band edges over many further k-points): 1.9 min on 16 vCPUs (AMD EPYC).", "DD-RSH-CAM+SOC single point (10 atoms, 32 k-points): 3.0 min on 16 vCPUs (AMD EPYC).", "DD-RSH-CAM's screened stand-in+SOC single point with band energies (10 atoms, 32 k-points, bands at 2 k-points): 4.2 min on 16 vCPUs (Intel Xeon).", "Together these used 4.3 vCPU-hours."]}}